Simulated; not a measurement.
{"formula": "Ga3ZrCl7", "space_group": "Cm", "property": "Bader charges", "method": {"name": "r²SCAN+rVV10, with Bader's analysis of the density", "program": "our DFT code", "known_error": "In our tests on over 100 crystals, our DFT code's and VASP's mean charges of an element differed by 0.01 e in the median, and by about 0.3 e at most, in perchlorates, where our DFT code's match a calculation with all the electrons."}, "notes": ["A Bader charge is not an oxidation state: in a salt it's usually smaller, and in an alloy it also counts how the atoms share the space.", "Our own script averages the atoms' charges, and gives any maximum of the density on a bond between two like atoms of a non-metal or metalloid to those atoms.", "The remaining notes are on the crystal's structure and ground state.", "The gap of a halide in r²SCAN+rVV10 is typically 25 to 35% too narrow, by our tests."], "caution": "The crystal's structure or ground state is in some doubt; see the notes after the results.", "values": {"mean_charges_e": {"Ga": 0.76, "Zr": 2.43, "Cl": -0.67}, "mean_basin_volumes_Å3": {"Ga": 24.4, "Zr": 11.7, "Cl": 30.0}}, "structure": {"cell": {"a": 9.744, "b": 9.771, "c": 6.755, "beta": 113.14}, "sites": [["Ga", "2a", 0, 0, 0], ["Ga", "4b", 0.0464, 0.2392, 0.4584], ["Zr", "2a", 0.5544, 0, 0.953], ["Cl", "2a", 0.0563, 0, 0.6829], ["Cl", "2a", 0.4114, 0, 0.1775], ["Cl", "2a", 0.6989, 0, 0.7112], ["Cl", "4b", 0.2232, 0.3189, 0.1636], ["Cl", "4b", 0.3929, 0.1806, 0.7147]], "relaxed_in": "r²SCAN+rVV10", "starting_structure": "a calculated one from the Alexandria database"}, "ground_state": {"method": "r²SCAN+rVV10", "program": "our DFT code", "energy_above_hull_meV_per_atom": 86, "magnetic_order": "none"}, "notes_on_the_results": {"notes": ["The remaining notes are on the crystal's structure and ground state.", "The crystal's relaxation moved far from the starting structure.", "The crystal's strongest bonds, judged by their lengths, formed chains before its relaxation, and now form a three-dimensional network."]}, "run_times": {"this_property": ["Our DFT code, r²SCAN+rVV10 single point with Bader charges (11 atoms, 147 k-points): 16 s on 16 vCPUs (Intel Xeon)."]}}